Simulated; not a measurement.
{"formula": "RbPuF4", "space_group": "Pnma", "property": "magnetic ground state among collinear orders", "method": {"name": "r²SCAN", "program": "dft", "known_error": "On compounds of Ce, Yb and the actinides in our tests, it told rightly whether a magnet has a net moment or is an antiferromagnet in 29 of 41, and gave moments to 30 of 43 that have no magnetic order."}, "notes": ["The moments are spins alone, and a site's is that within a sphere whose radius is about 0.4 of its atom's shortest bond.", "The values with spin–orbit coupling rest on a further run, with no atom moved and the spins started along c. All the others leave it out. A small change in an actinide's spin doesn't show that the coupling matters little.", "A partly filled 5f shell has several states in r²SCAN, and a calculation can end in one that is up to 0.1 eV per atom above the lowest, with another gap and another ranking of the magnetic orders.", "The moments on plutonium are the spins alone, without the orbital moment, which opposes the spin and is usually as large or larger. The real moments on plutonium, and their order, may be quite different, or they may vanish. With five 5f electrons plutonium's real moment is about 1 μB at most, and with six it is zero, so a larger spin here doesn't mean a larger real moment.", "r²SCAN puts the filled 5f levels of plutonium too high and the empty ones too low, so the real gap may be much wider than r²SCAN's, as it was by 1.5 to 2 eV in our tests of three dioxides."], "caution": "Some of these results are doubtful; see the notes after them.", "values": {"magnetic_order": "antiferromagnetic", "kind_of_order_is_decided_in_this_method": true, "net_moment_μB_per_formula_unit": 0.0, "site_moments_μB": {"Pu": [4.38, -4.38]}, "with_spin_orbit": {"sizes_of_spin_moments_μB": {"Pu": 4.22}}, "without_it_on_the_same_k_points": {"sizes_of_spin_moments_μB": {"Pu": 4.38}}, "list_of_orders": [{"order": "the ground state's order (spins opposed in all of the Pu–Pu pairs at 3.80 Å, half at 4.18 Å, none at 6.44 Å, half at 6.82 Å and all at 6.87 Å)", "energy_meV_per_magnetic_atom": -1.8}, {"order": "spins opposed in all of the Pu–Pu pairs at 3.80 Å, half at 4.18 Å, none at 6.44 Å, half at 6.82 Å and none at 6.87 Å", "energy_meV_per_magnetic_atom": -1.7}, {"order": "spins opposed in all of the Pu–Pu pairs at 3.80 Å, half at 4.18 Å, all at 6.44 Å, half at 6.82 Å and half at 6.87 Å", "energy_meV_per_magnetic_atom": -1.7}, {"order": "spins opposed in none of the Pu–Pu pairs at 3.80 Å, all at 4.18 Å, all at 6.44 Å, none at 6.82 Å and half at 6.87 Å", "energy_meV_per_magnetic_atom": -0.1}, {"order": "parallel spins", "energy_meV_per_magnetic_atom": 0}]}, "structure": {"cell": {"a": 6.44, "b": 3.797, "c": 15.933}, "sites": [["Rb", "4c", 0.2252, 0.25, 0.1977], ["Pu", "4c", 0.2515, 0.25, 0.9404], ["F", "4c", 0.0986, 0.25, 0.8109], ["F", "4c", 0.1089, 0.25, 0.3713], ["F", "4c", 0.1339, 0.25, 0.5397], ["F", "4c", 0.4878, 0.25, 0.4451]], "relaxed_in": "r²SCAN", "starting_structure": "a calculated one from the Alexandria database"}, "ground_state": {"method": "r²SCAN", "program": "dft", "energy_above_hull_meV_per_atom": 0}, "notes_on_the_results": {"notes": ["By their coarse meshes of k-points, the list's energies can be several meV off.", "Spins are opposed in all of the Pu–Pu pairs at 3.80 Å and in half at 4.18 Å. The spins form (210) layers 1.2 Å apart, two up and two down.", "This is the lowest state found from ten collinear starts. The list's distances and energies, per Pu, are from rougher runs with fewer k-points, on the structure relaxed from parallel spins. With the full k-points, and relaxed only where that promised a gain, this state lies 1.7 meV per Pu below parallel spins. Relaxing this order promised next to no gain, so its structure is the one to which the parallel start relaxed. The list leaves out further states, from 0.0 up."]}}